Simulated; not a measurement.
{"formula": "K3Sc2AlSe6", "space_group": "C2/m", "property": "band gap", "method": {"name": "HSE06, without phonons or spin–orbit coupling, but for the values that name the coupling", "program": "dft", "known_error": "In our tests on 150 semiconductors to which it gave 1 to 4 eV, HSE06 missed the measured gap by 0.3 eV on average, and was up to about 1 eV too narrow in ionic ones."}, "notes": ["HSE06's band edges were sought on its k-mesh, at points where the ground state's bands lie at or near their edges, and where its own levels pointed to a narrower gap. So a place that symmetry doesn't fix is usually taken from those bands, and is only rough.", "The change that spin–orbit coupling makes to the gap is from HSE06 made self-consistent with it.", "In our tests on 16 gaps under 4 eV, HSE06 with the coupling was 0.2 eV narrower than measured on average, and it can be 1 eV narrower in an ionic crystal.", "Coordinates of k are in the reciprocal axes of the conventional cell."], "structure": {"cell": {"a": 6.803, "b": 11.789, "c": 7.832, "beta": 106.87}, "sites": [["K", "2a", 0, 0, 0], ["K", "4g", 0, 0.3289, 0], ["Sc", "4h", 0, 0.1662, 0.5], ["Al", "2d", 0, 0.5, 0.5], ["Se", "4i", 0.2444, 0, 0.6938], ["Se", "8j", 0.224, 0.3399, 0.6922]], "relaxed_in": "r²SCAN+rVV10", "starting_structure": "a calculated one from the Alexandria database"}, "values": {"band_gap_eV": 2.23, "gap_type": "indirect", "valence_top_at": "Γ", "conduction_bottom_at": "near k = (0.33, 1, −0.4)", "least_direct_gap_eV": 2.68, "least_direct_gap_at": "Γ", "band_gap_with_spin_orbit_eV": 2.09, "least_direct_gap_with_spin_orbit_eV": 2.54}, "ground_state": {"method": "r²SCAN+rVV10", "program": "dft", "energy_above_hull_meV_per_atom": 64, "band_gap_eV": 1.68, "magnetic_order": "none"}, "run_times": {"this_property": ["HSE06 single point with band energies, 2 runs (12 atoms): 24 s (18 k-points, bands at 6 k-points) and 30 s (36 k-points, bands at 5 k-points) on 16 vCPUs (Intel Xeon).", "r²SCAN+SOC single point with band energies (12 atoms, 3×3×3 k-mesh, with a search for the band edges over many further k-points): 16 s on 16 vCPUs (Intel Xeon).", "HSE06+SOC single point with band energies (12 atoms, 18 k-points, bands at 1 k-point): 53 s on 32 vCPUs (Intel Xeon).", "r²SCAN single point (12 atoms, 40 k-points): 15 s on 4 vCPUs (Intel Xeon).", "r²SCAN single point (12 atoms, 180 k-points): 14 s on 16 vCPUs (Intel Xeon).", "r²SCAN single point with band energies (12 atoms, 40 k-points, bands at 77 k-points): 9 s on 16 vCPUs (Intel Xeon).", "r²SCAN single point with band energies (12 atoms, 40 k-points, bands at 15 k-points): 22 s on 4 vCPUs (Intel Xeon).", "Together these used 56 vCPU-minutes."]}}